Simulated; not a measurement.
{"formula": "Ba2Sr3Ga4", "space_group": "P2_1/c", "property": "Bader charges", "method": {"name": "r²SCAN, with Bader's analysis of the density", "program": "our DFT code", "known_error": "In our tests on over 100 crystals, our DFT code's and VASP's mean charges of an element differed by 0.01 e in the median, and by about 0.3 e at most, in perchlorates, where our DFT code's match a calculation with all the electrons."}, "notes": ["Sites are numbered by element in the order of the structure's list, and are given only where an element's atoms differ by 0.05 e or more.", "A Bader charge is not an oxidation state: in a salt it's usually smaller, and in an alloy it also counts how the atoms share the space.", "Our own script averages the atoms' charges, and gives any maximum of the density on a bond between two like atoms of a non-metal or metalloid to those atoms.", "Electrons between the atoms, as in an electride, count as an atom's unless the density has a maximum there."], "structure": {"cell": {"a": 8.686, "b": 8.67, "c": 8.928, "beta": 103.61}, "sites": [["Ba", "4e", 0.2904, 0.1839, 0.3688], ["Sr", "2a", 0, 0, 0], ["Sr", "4e", 0.2604, 0.6863, 0.2468], ["Ga", "4e", 0.0031, 0.5989, 0.9046], ["Ga", "4e", 0.4124, 0.5241, 0.5853]], "relaxed_in": "r²SCAN", "starting_structure": "a calculated one from the Alexandria database"}, "values": {"mean_charges_e": {"Ba": 1.13, "Sr": 1.26, "Ga": -1.51}, "charges_of_unlike_sites_e": {"Sr1": 1.2, "Sr2": 1.29, "Ga1": -1.48, "Ga2": -1.54}, "mean_basin_volumes_Å3": {"Ba": 35.2, "Sr": 24.5, "Ga": 45.7}}, "ground_state": {"method": "r²SCAN", "program": "our DFT code", "energy_above_hull_meV_per_atom": 37, "magnetic_order": "none"}, "run_times": {"this_property": ["Our DFT code, r²SCAN single point with Bader charges (18 atoms, 144 k-points): 45 s on 16 vCPUs (Intel Xeon)."]}}